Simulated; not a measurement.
{"formula": "Zr2Nb2C3", "space_group": "C2/m", "property": "surface energy and work function", "of": {"face": "(1 0 0)", "termination": "half a plane of C, with Zr at 1.27 Å beneath it as cut"}, "method": {"name": "r²SCAN on a slab", "program": "dft", "known_error": "In our r²SCAN tests, work functions were 0.2 eV too low on average and up to 0.7 (37 faces of 16 crystals), and five elements' mean surface energies within 21% of measurement; compounds' are untested."}, "notes": ["The surface stress is rough: in our test on one face of a metal, it went from 0.8 to 1.9 N/m with the mesh and the thickness.", "The cut leaves half of one plane on each side, and a face that ends in a whole plane can have very different values.", "The cut breaks 22.0 Zr–Nb (3.25 Å), 11.0 Zr–C (2.34 Å), 5.5 Nb–C (2.18 Å) and 5.5 Zr–Zr (3.34 Å) bonds per nm², for the two new faces together.", "The slab is bare and stoichiometric. A learned potential (PET-OMat) chose its cut and starting positions, from which r²SCAN relaxed it. A reconstruction may have been missed, and no other thickness was tried."], "structure": {"cell": {"a": 10.967, "b": 3.273, "c": 5.547, "beta": 104.03}, "sites": [["Zr", "4i", 0.3804, 0, 0.1378], ["Nb", "4i", 0.1404, 0, 0.3539], ["C", "2a", 0, 0, 0], ["C", "4i", 0.2509, 0, 0.7458]], "relaxed_in": "r²SCAN", "starting_structure": "a calculated one from the Open Quantum Materials Database", "slab": {"atoms": 42, "thickness_A": 16.0, "surface_cell": {"a": 5.55, "b": 6.55, "gamma": 90.0}}}, "values": {"surface_energy_J_per_m2": 2.94, "work_function_eV": 4.88, "tensile_surface_stress_averaged_over_directions_N_per_m": 0.3, "outer_atoms_move_out_from_slab_middle_A": {"C": -0.23}}, "ground_state": {"method": "r²SCAN", "program": "dft", "energy_above_hull_meV_per_atom": 0, "magnetic_order": "none"}, "notes_on_the_results": {"notes": ["Another cut of this face gives 3.13 J/m², as the mean of its two sides."]}, "run_times": {"this_property": ["The learned potential PET-OMat, first guess at the structure, which DFT may not use (7 atoms): 8 s on 4 vCPUs (AMD EPYC).", "The learned potential PET-OMat, screening and relaxations of candidate slabs, 4 runs (at most 112 atoms): from 36 s (1 face) to 2.6 min (15 faces) on 16 vCPUs (AMD EPYC), summing to 4.5 min.", "r²SCAN relaxation in a fixed cell, 4 runs (cell with vacuum): from 27 s (21 atoms, 84 k-points, 5 steps) to 55 s (42 atoms, 42 k-points, 6 steps) on 16 vCPUs (AMD EPYC), summing to 2.9 min.", "r²SCAN single point, 6 runs: from 21 s (7 atoms, 2,210 k-points) to 66 s (42 atoms, 90 k-points, cell with vacuum) on 16 vCPUs (AMD EPYC), summing to 3.8 min.", "r²SCAN single point, 2 runs (7 atoms): 37 s (2,040 k-points) and 75 s (2,210 k-points) on 4 vCPUs.", "Together these used 3.1 vCPU-hours.", "These runs were for 4 cuts of its faces together."]}}